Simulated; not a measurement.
{"formula": "Nb5Ir4Ga", "space_group": "P4/mmm", "property": "Bader charges", "method": {"name": "r²SCAN, with Bader's analysis of the density", "program": "our DFT code", "known_error": "In our tests on over 100 crystals, our DFT code's and VASP's mean charges of an element differed by 0.01 e in the median, and by about 0.3 e at most, in perchlorates, where our DFT code's match a calculation with all the electrons."}, "notes": ["Sites are numbered by element in the order of the structure's list, and are given only where an element's atoms differ by 0.05 e or more.", "A Bader charge is not an oxidation state: in a salt it's usually smaller, and in an alloy it also counts how the atoms share the space.", "Our own script averages the atoms' charges, and gives any maximum of the density on a bond between two like atoms of a non-metal or metalloid to those atoms.", "Electrons between the atoms, as in an electride, count as an atom's unless the density has a maximum there.", "The values leave out spin–orbit coupling."], "values": {"mean_charges_e": {"Nb": 1.11, "Ir": -1.23, "Ga": -0.65}, "charges_of_unlike_sites_e": {"Nb1": 1.23, "Nb2": 1.22, "Nb3": 0.94}, "mean_basin_volumes_Å3": {"Nb": 13.3, "Ir": 19.0, "Ga": 17.3}}, "structure": {"cell": {"a": 2.861, "c": 19.489}, "sites": [["Nb", "1a", 0, 0, 0], ["Nb", "2g", 0, 0, 0.1985], ["Nb", "2g", 0, 0, 0.3956], ["Ir", "2h", 0.5, 0.5, 0.0986], ["Ir", "2h", 0.5, 0.5, 0.2983], ["Ga", "1d", 0.5, 0.5, 0.5]], "relaxed_in": "r²SCAN", "starting_structure": "a calculated one from the Alexandria database"}, "ground_state": {"method": "r²SCAN", "program": "our DFT code", "energy_above_hull_meV_per_atom": 39, "magnetic_order": "none"}, "run_times": {"this_property": ["Our DFT code, r²SCAN single point with Bader charges (10 atoms, 576 k-points): 52 s on 4 vCPUs (Intel Xeon)."]}}